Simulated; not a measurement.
{"formula": "NaHoSe2", "space_group": "R-3m", "property": "band gap under pressure", "method": {"name": "r²SCAN+rVV10, from cells of slightly less and more volume with the shape and atoms relaxed, at 0 K", "program": "our DFT code", "known_error": "In our tests of r²SCAN on nine mostly stiff crystals without moments, the gap's dE/d ln V was on average 1.0 eV from the measured one and its dE/dP 7 meV per GPa, though a soft crystal's error per GPa can be many times that; none of those tests used our PAW files with 4f in the core."}, "notes": ["With 4f held in the core, the band edges are those of the other electrons, and the real crystal may have a 4f level between them.", "The remaining notes are on the crystal's structure and ground state.", "Ho is calculated as trivalent, with its 4f electrons held in the core, so their moment and levels are left out. Its PAW file is pslibrary's, regenerated with an added f projector that was set by agreement with VASP.", "The gap in r²SCAN+rVV10 is usually too narrow, but the 4f levels that are left out, above all Pr's and Tb's, can really lie inside a wide gap, and make the real one narrower still."], "values": {"gap_slope_with_pressure_meV_per_GPa": -53.8, "gap_slope_with_log_volume_eV": 2.39, "least_direct_gap_slope_with_log_volume_eV": 1.39, "hydrostatic_bulk_modulus_GPa": 44.4}, "structure": {"cell": {"a": 4.085, "c": 20.578}, "sites": [["Na", "3a", 0, 0, 0], ["Ho", "3b", 0, 0, 0.5], ["Se", "6c", 0, 0, 0.2439]], "relaxed_in": "r²SCAN+rVV10", "starting_structure": "a calculated one from the Materials Project"}, "ground_state": {"method": "r²SCAN+rVV10", "program": "our DFT code", "energy_above_hull_meV_per_atom": 0, "band_gap_eV": 2.2, "magnetic_order_without_4f_moments": "none"}, "notes_on_the_results": {"notes": ["With 2% less and more volume (steps of 0.02 in ln V), and the shape and atoms relaxed, the pressure changes by +0.93 and −0.85 GPa, which is a bulk modulus of 44.4 GPa. Each 1% of volume changes a by 0.26% and c by 0.49%.", "The r²SCAN+rVV10 gap changes by −49 meV when squeezed and by +47 meV when stretched, so dE/d ln V is 2.39 eV and dE/dP is −53.8 meV per GPa.", "The least direct gap changes by −28 meV when squeezed and by +27 meV when stretched, so its dE/d ln V is 1.39 eV and its dE/dP is −31.2 meV per GPa."]}, "run_times": {"this_property": ["Our DFT code, r²SCAN+rVV10 relaxation in a fixed cell, 5 runs (4 atoms, 400 k-points): from 12 s (1 step) to 19 s (2 steps) on 4 vCPUs (AMD EPYC), summing to 81 s.", "Our DFT code, r²SCAN+rVV10 single point with band energies, 3 runs (4 atoms, 108 k-points, bands at 39 k-points): 8 to 9 s each on 4 vCPUs (AMD EPYC), summing to 25 s.", "Together these used 7.1 vCPU-minutes."]}}